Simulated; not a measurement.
{"formula": "Th2Se5", "space_group": "Pbcn", "property": "an insulator's band gap by Slater's half-occupation idea, a semilocal stand-in for GW", "method": {"name": "the DFT-1/2 method, starting from the crystal as relaxed in r²SCAN", "program": "VASP 6.6.1; Quantum ESPRESSO 7.5 for the free atoms' tabulated potentials", "run_in": "PBEsol-1/2", "in_general": "Ferreira, Marques and Teles's method (2008) adds to PBEsol the change in an atom's potential on losing half an electron, cut off to give the widest gap. It is self-consistent, without spin–orbit coupling. Against Tran and Blaha's measured gaps (2017), ours average 0.3 eV too wide for 32 semiconductors (at worst 1.0), and too narrow for five wide-gap oxides (0.5), seven wide-gap halides (1.0), and copper(I) oxide and halides (0.9). Quantum ESPRESSO's atomic code gives that change in the potential, and VASP the levels. Our own scripts trim the change, add it to the PAW data, choose the shells and radii, and find the band edges.", "caveats": ["Its base functional and its rule for d shells were kept here partly because the alternatives overshot measured gaps further, and this crystal may have been among those compared."]}, "caution": "Some of these results are doubtful; see the notes after them.", "structure": {"cell": {"a": 8.029, "b": 10.722, "c": 8.041}, "sites": [["Th", "8d", 0.262, 0.1471, -0.0129], ["Se", "4c", 0, 0.7496, 0.25], ["Se", "8d", 0.11, 0.1021, 0.3596], ["Se", "8d", 0.1325, 0.3927, 0.1162]], "relaxed_in": "r²SCAN", "starting_structure": "a measured one from the Crystallography Open Database"}, "values": {"band_gap_in_PBEsol-1/2_in_eV": 1.12, "excess_of_the_least_direct_gap_over_the_band_gap_in_PBEsol-1/2_in_eV": 0.02}, "notes_on_the_results": {"notes": ["Band gap in PBEsol-1/2, by VASP, on the structure that r²SCAN gave: 1.12 eV, indirect, from a point near k = (0.43, 0.5, 0.08) to the zone-boundary point k = (0.5, 0, 0). The least direct gap is 1.14 eV, at the zone-boundary point k = (0.5, 0, 0). Here k is in the reciprocal axes of the conventional cell.", "In plain PBEsol, the valence top's projection on the atoms' orbitals is 71% Se p and 15% Th f. Half an electron was taken from Se 4p.", "The radius was scanned on a coarser k-mesh, where plain PBEsol gives a gap of 0.82 eV. With Se 4p's potential cut off at 1.66, 1.94 and 2.27 Å, the gap is 1.03, 1.06 and 0.95 eV, so 1.85 Å was taken, at the peak of a curve through those.", "With the correction, the projection is 79% Se p at the valence top, and 65% Se p and 18% Th f at the conduction bottom. Both edges have much Se p in them. The correction lowers all of a shell's orbitals alike, so the method is unreliable for such a gap.", "Band gap in r²SCAN itself, by our DFT code in the ground state: 1.04 eV, indirect, from a point near k = (0.43, 0.49, 0.08) to a point near k = (0.43, 0, 0.08)."], "on_the_method": {"caveats": ["With the correction, the projection is 79% Se p at the valence top, and 65% Se p and 18% Th f at the conduction bottom. Both edges have much Se p in them. The correction lowers all of a shell's orbitals alike, so the method is unreliable for such a gap."]}}, "run_times": {"this_calculation": ["VASP, PBEsol-1/2 ground state and band-edge search, with the coarser runs that choose the correction (28 atoms, 3×3×3 k-mesh): 26 min on 16 vCPUs (Intel Xeon)."]}}